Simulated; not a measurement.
{"formula": "PdCrSnO6", "space_group": "P4_2nm", "property": "Raman spectrum", "method": {"name": "harmonic modes at Γ, from force constants by displacements in r²SCAN", "program": "The DFT code, with our own scripts for the modes and their symmetries", "known_error": "In our tests on 11 magnets with a gap, ten of them with a U, half of 62 measured Raman lines were met within 1.2%, and nine in ten within 3.8%."}, "notes": ["Only a few kinds of bond are examined in naming a mode's motion, so it may also stretch others.", "Scattering by magnons is left out.", "The values leave out spin–orbit coupling.", "The remaining notes are on the crystal's structure and ground state.", "r²SCAN can choose the wrong magnetic order, or give one to a crystal that really has none."], "caution": "The crystal's structure or ground state is in some doubt; see the notes after the results.", "structure": {"cell": {"a": 4.562, "c": 9.26}, "sites": [["Pd", "2a", 0, 0, 0], ["Cr", "2a", 0, 0, 0.3348], ["Sn", "2a", 0, 0, 0.6662], ["O", "4c", 0.185, 0.185, 0.1728], ["O", "4c", 0.1931, 0.1931, 0.4927], ["O", "4c", 0.2049, 0.2049, 0.8359]], "relaxed_in": "r²SCAN", "starting_structure": "a calculated one from the Alexandria database"}, "values": {"lines_allowed_by_symmetry": 34, "strongest_line_cm-1": null, "strongest_line_percent_of_area": null, "strongest_line_efficiency_1e-9_per_cm_per_sr": null, "total_efficiency_1e-9_per_cm_per_sr": null, "lines": [{"frequency_cm-1": 106, "symmetry": "E", "kinetic_energy_and_motion": "Sn 74%"}, {"frequency_cm-1": 113, "symmetry": "B1", "kinetic_energy_and_motion": "O 100%"}, {"frequency_cm-1": 161, "symmetry": "E", "kinetic_energy_and_motion": "Pd 45%, Cr 31%, O 23%"}, {"frequency_cm-1": 186, "symmetry": "B2", "kinetic_energy_and_motion": "Sn 63%, Pd 22%"}, {"frequency_cm-1": 195, "symmetry": "E", "kinetic_energy_and_motion": "O 46%, Sn 42%"}, {"frequency_cm-1": 254, "symmetry": "B2", "kinetic_energy_and_motion": "Pd 61%, Sn 23%, O 16%"}, {"frequency_cm-1": 258, "symmetry": "E", "kinetic_energy_and_motion": "O 67%, Sn 19%"}, {"frequency_cm-1": 273, "symmetry": "E", "kinetic_energy_and_motion": "Cr 52%, Pd 22%, O 21%"}, {"frequency_cm-1": 281, "symmetry": "A1", "kinetic_energy_and_motion": "Sn 59%, Pd 33%"}, {"frequency_cm-1": 282, "symmetry": "E", "kinetic_energy_and_motion": "O 74%, Cr 16%"}, {"frequency_cm-1": 315, "symmetry": "B1", "kinetic_energy_and_motion": "O 100%"}, {"frequency_cm-1": 320, "symmetry": "E", "kinetic_energy_and_motion": "O 70%, Cr 21%"}, {"frequency_cm-1": 321, "symmetry": "B2", "kinetic_energy_and_motion": "Cr 65%, O 28%"}, {"frequency_cm-1": 332, "symmetry": "E", "kinetic_energy_and_motion": "Cr 45%, Pd 31%"}, {"frequency_cm-1": 360, "symmetry": "B1", "kinetic_energy_and_motion": "O 100%"}, {"frequency_cm-1": 369, "symmetry": "A1", "kinetic_energy_and_motion": "Cr 69%, Pd 23%"}, {"frequency_cm-1": 412, "symmetry": "E", "kinetic_energy_and_motion": "O 90%; stretches Cr–O"}, {"frequency_cm-1": 487, "symmetry": "E", "kinetic_energy_and_motion": "O 91%; stretches Cr–O and Pd–O"}, {"frequency_cm-1": 533, "symmetry": "A1", "kinetic_energy_and_motion": "O 73%; stretches Cr–O and Pd–O"}, {"frequency_cm-1": 540, "symmetry": "B2", "kinetic_energy_and_motion": "O 98%; stretches Cr–O and Pd–O"}, {"frequency_cm-1": 542, "symmetry": "E", "kinetic_energy_and_motion": "O 97%; stretches Cr–O and Pd–O"}, {"frequency_cm-1": 556, "symmetry": "E", "kinetic_energy_and_motion": "O 96%"}, {"frequency_cm-1": 570, "symmetry": "A1", "kinetic_energy_and_motion": "O 99%; stretches Pd–O and Cr–O"}, {"frequency_cm-1": 580, "symmetry": "A1", "kinetic_energy_and_motion": "O 96%"}, {"frequency_cm-1": 593, "symmetry": "E", "kinetic_energy_and_motion": "O 91%; stretches Pd–O"}, {"frequency_cm-1": 604, "symmetry": "B2", "kinetic_energy_and_motion": "O 81%; stretches Cr–O and Pd–O"}, {"frequency_cm-1": 626, "symmetry": "B2", "kinetic_energy_and_motion": "O 86%"}, {"frequency_cm-1": 636, "symmetry": "A1", "kinetic_energy_and_motion": "O 98%"}, {"frequency_cm-1": 653, "symmetry": "E", "kinetic_energy_and_motion": "O 90%; stretches Pd–O"}, {"frequency_cm-1": 661, "symmetry": "B2", "kinetic_energy_and_motion": "O 93%; stretches Cr–O"}, {"frequency_cm-1": 721, "symmetry": "B2", "kinetic_energy_and_motion": "O 94%; stretches Pd–O"}, {"frequency_cm-1": 734, "symmetry": "A1", "kinetic_energy_and_motion": "O 98%; stretches Pd–O"}, {"frequency_cm-1": 746, "symmetry": "A1", "kinetic_energy_and_motion": "O 100%"}, {"frequency_cm-1": 759, "symmetry": "B2", "kinetic_energy_and_motion": "O 98%"}], "optical_modes_by_where_symmetry_allows_them": {"Raman": "3B1 + 9B2", "Raman and infrared": "8A1 + 14E", "neither Raman nor infrared": "3A2"}}, "ground_state": {"method": "r²SCAN", "program": "dft", "energy_above_hull_meV_per_atom": 69, "magnetic_order": "antiferromagnetic"}, "notes_on_the_results": {"notes": ["The lines' areas aren't calculated. The DFT code gives a magnet's only in a GGA, and in PBEsol without a U this one has no gap, or almost none.", "A separate calculation of its harmonic spectrum, by frozen waves, found no imaginary mode at its own wavevectors.", "The remaining notes are on the crystal's structure and ground state.", "Without a U, the gap in r²SCAN of a compound with moments on an open d shell can be several times too narrow."]}, "run_times": {"this_property": ["r²SCAN finite-difference Γ-point phonons with their ground state (36 atoms, 100 k-points, spin-polarised): 19 min on 16 vCPUs (AMD EPYC).", "PBEsol single point (36 atoms, 32 k-points, spin-polarised): 39 s on 4 vCPUs (Intel Xeon).", "Together these used 5.1 vCPU-hours."]}}